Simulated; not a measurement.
{"formula": "ZrTeS4", "space_group": "C2/m", "property": "spin–orbit splittings at the band edges", "method": {"name": "r²SCAN with spin–orbit coupling", "program": "dft", "known_error": "In our tests on 11 semiconductors with no atom heavier than tellurium, r²SCAN's split-off energies were typically 5% under the measured ones (in Carrier and Wei, arXiv:cond-mat/0403409), while its gaps are usually too narrow, and its spin splittings have had only one test against measurement (Sakano et al., arXiv:1205.3005)."}, "notes": ["The bands, and so the gap, were made self-consistent with spin–orbit coupling, with no atom moved.", "The crystal has an inversion, which with time reversal keeps every level twofold, so no band's spins are split.", "Coordinates of k are in the reciprocal axes of the conventional cell.", "The remaining notes are on the crystal's structure and ground state.", "Without spin–orbit coupling, a narrow gap in r²SCAN+rVV10 of a compound of Sb, Te, Hg or Tl can be too wide as well as too narrow."], "structure": {"cell": {"a": 13.362, "b": 3.725, "c": 6.569, "beta": 118.94}, "sites": [["Zr", "2a", 0, 0, 0], ["Te", "2d", 0, 0.5, 0.5], ["S", "4i", 0.1266, 0, 0.802], ["S", "4i", 0.378, 0, 0.7164]], "relaxed_in": "r²SCAN+rVV10", "starting_structure": "a calculated one from the Alexandria database"}, "values": {"r²SCAN_gap_without_the_coupling_eV": 1.09, "r²SCAN_gap_with_the_coupling_eV": 0.99, "valence_top_at": "zone-boundary point k = (0, 0, 0.5)", "conduction_bottom_at": "zone-boundary point k = (0, 0, 0.5)", "valence_spin_splitting_meV": 0, "valence_spin_splitting_coefficient_α_eV_Å": 0, "conduction_spin_splitting_meV": 0, "conduction_spin_splitting_coefficient_α_eV_Å": 0}, "ground_state": {"method": "r²SCAN+rVV10", "program": "dft", "energy_above_hull_meV_per_atom": 104, "magnetic_order": "none"}, "notes_on_the_results": {"notes": ["Without the coupling, neither edge is a threefold level that lies clear of the other bands, so no split-off energy is given."]}, "run_times": {"this_property": ["r²SCAN single point, 2 runs (6 atoms): 5 s (72 k-points) and 13 s (288 k-points) on 4 vCPUs.", "r²SCAN single point with band energies, 2 runs (6 atoms, 72 k-points): 8 s (bands at 13 k-points) and 16 s (bands at 113 k-points) on 4 vCPUs (Intel Xeon).", "r²SCAN+SOC single point with band energies (6 atoms, 72 k-points, with a search for the band edges over many further k-points): 7 s on 16 vCPUs (Intel Xeon).", "Together these used 4.7 vCPU-minutes."]}}